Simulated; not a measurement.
{"formula": "YV6Sn6", "space_group": "P6/mmm", "property": "Bader charges", "method": {"name": "r²SCAN, with Bader's analysis of the density", "program": "our DFT code", "known_error": "In our tests on over 100 crystals, our DFT code's and VASP's mean charges of an element differed by 0.01 e in the median, and by about 0.3 e at most, in perchlorates, where our DFT code's match a calculation with all the electrons."}, "notes": ["Sites are numbered by element in the order of the structure's list, and are given only where an element's atoms differ by 0.05 e or more.", "A Bader charge is not an oxidation state: in a salt it's usually smaller, and in an alloy it also counts how the atoms share the space.", "Our own script averages the atoms' charges, and gives any maximum of the density on a bond between two like atoms of a non-metal or metalloid to those atoms.", "Electrons between the atoms, as in an electride, count as an atom's unless the density has a maximum there.", "The values leave out spin–orbit coupling.", "The remaining notes are on the crystal's structure and ground state.", "r²SCAN puts grey tin, the reference for Sn, about 0.1 eV per atom too far below white tin, the metal (against the real difference in Mehl et al., arXiv:2010.07168). So a metal's formation energy can be about 0.1 eV too high for each Sn atom, as our fit to measured intermetallics also finds, with a wide scatter. That changes its energy above the hull only where elemental Sn is a competing phase."], "values": {"mean_charges_e": {"Y": 1.54, "V": 0.52, "Sn": -0.77}, "charges_of_unlike_sites_e": {"Sn1": -1.08, "Sn2": -0.48, "Sn3": -0.75}, "mean_basin_volumes_Å3": {"Y": 15.4, "V": 13.1, "Sn": 24.3}}, "structure": {"cell": {"a": 5.477, "c": 9.219}, "sites": [["Y", "1a", 0, 0, 0], ["V", "6i", 0.5, 0, 0.2486], ["Sn", "2c", "1/3", "2/3", 0], ["Sn", "2d", "1/3", "2/3", 0.5], ["Sn", "2e", 0, 0, 0.3296]], "relaxed_in": "r²SCAN", "starting_structure": "a calculated one from the Materials Project"}, "ground_state": {"method": "r²SCAN", "program": "our DFT code", "energy_above_hull_meV_per_atom": 8, "magnetic_order": "none"}, "run_times": {"this_property": ["Our DFT code, r²SCAN single point with Bader charges (13 atoms, 486 k-points): 30 s on 4 vCPUs (AMD EPYC)."]}}